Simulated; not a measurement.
{"formula": "Na3BaCa2BiSb2", "space_group": "Amm2", "property": "refractive index and optical absorption", "method": {"name": "r²SCAN with spin–orbit coupling, by independent particles, with the shift that would give HSE06's gap without the coupling, and without excitons, local fields or phonons", "program": "dft", "known_error": "In our tests it missed 15 measured gaps of compounds of Tl, Pb or Bi by 0.4 eV on average, mostly too low, and eight refractive indices were 4% too high."}, "notes": ["Each transition is smeared by 0.1 eV, which limits how well an onset is placed.", "The remaining notes are on the crystal's structure and ground state.", "Without spin–orbit coupling, the gap in r²SCAN+rVV10 of a compound of Pb, Bi or Po can be far wider than the real one, as it is in PbTe and Bi₂Te₃.", "With spin–orbit coupling a gap in r²SCAN+rVV10 is usually too narrow, so it needn't be nearer the real one than the gap without."], "caution": "Some of these results are doubtful; see the notes after them.", "values": {"refractive_index_at_long_wavelengths": 3.04, "electronic_permittivity": 9.25, "refractive_index_at_589_nm": 3.96, "refractive_index_at_589_nm_by_polarisation": {"along a": 3.64, "along b": 3.99, "along c": 4.25}, "birefringence_at_long_wavelengths": 0.03, "birefringence_at_589_nm": 0.608, "abbe_number": null, "onset_of_direct_absorption_at_1_per_μm_eV": 1.47, "onset_above_band_gap_eV": 0.51, "onset_of_direct_absorption_at_10_per_μm_eV": 1.91, "direct_absorption_at_589_nm_per_μm": 18, "efficiency_of_an_ideal_solar_cell_0.5_μm_thick_by_direct_absorption_percent": 19.6}, "structure": {"cell": {"a": 4.832, "b": 14.411, "c": 8.008}, "sites": [["Na", "2a", 0, 0, 0], ["Na", "4d", 0, 0.1219, 0.3667], ["Ba", "2b", 0.5, 0, 0.6771], ["Ca", "4e", 0.5, 0.2091, 0.042], ["Bi", "2b", 0.5, 0, 0.2321], ["Sb", "4d", 0, 0.1752, 0.7519]], "relaxed_in": "r²SCAN+rVV10", "starting_structure": "a calculated one from the Open Quantum Materials Database"}, "ground_state": {"method": "r²SCAN+rVV10", "program": "dft", "energy_above_hull_meV_per_atom": 13, "magnetic_order": "none"}, "notes_on_the_results": {"notes": ["Every transition is moved up by 0.13 eV, which without the coupling would make the least direct gap 1.33 eV, as in HSE06. The coupling narrows r²SCAN's least direct gap by 0.30 eV, to 0.90 eV, which the shift makes 1.03 eV. It narrows r²SCAN's band gap by 0.30 eV, and the same change turns the 1.25 eV in HSE06 into 0.95 eV.", "Direct absorption that is under 1 per μm, but can still matter in a thick piece, begins at the least direct gap of 1.03 eV.", "Some polarisation reaches 1 per μm at 1.42 eV, and at 1.50 eV all of them do, a spread of 0.08 eV. By axis, it is first reached at 1.42 eV along a, 1.50 eV along b and 1.48 eV along c.", "Up to 8 eV, the mean ε₂, smoothed by 0.1 eV, has a peak of 15 at 2.8 eV.", "Light of 589 nm lies above the direct gap, so the index there is the real part of a complex one, which we haven't tested and which can change fast with the wavelength. The mean index rises by 0.0518 from 656 to 486 nm, for an Abbe number of 57.1, which doesn't count, since the crystal absorbs at or near those wavelengths.", "Sunlight (AM1.5G) offers 50.8 mA/cm² above the band gap of 0.95 eV, of which a film 500 nm thick on a mirror, with no reflection at its front, absorbs 32.5 by direct transitions. With only the radiative loss of a perfect absorber with that gap, a film's efficiency would be 19.6%.", "Without the coupling, by the same functional and shift, absorption would reach 1 per μm at 1.72 eV, which is 0.47 eV above its band gap of 1.25 eV; the spread between polarisations would be 0.25 eV; at 589 nm the absorption would be 11 per μm and the index 4.06; a film's efficiency would be 21.5%."]}, "run_times": {"this_property": ["r²SCAN single point, 2 runs (9 atoms): 13 s (45 k-points) and 54 s (144 k-points) on 4 vCPUs (Intel Xeon).", "r²SCAN single point with band energies, 2 runs (9 atoms, 45 k-points): 13 s (bands at 8 k-points) and 31 s (bands at 64 k-points) on 4 vCPUs (Intel Xeon).", "HSE06 single point with band energies (9 atoms, 60 k-points, bands at 2 k-points): 19 s on 16 vCPUs (AMD EPYC).", "r²SCAN+SOC single point with band energies (9 atoms, 45 k-points, with a search for the band edges over many further k-points): 20 s on 16 vCPUs (Intel Xeon).", "r²SCAN+SOC single point with independent-particle optics (9 atoms, 96 k-points, 2,592-point k-mesh for the optics, 230 bands): 14 min on 16 vCPUs (Intel Xeon).", "r²SCAN single point with independent-particle optics (9 atoms, 96 k-points, 2,592-point k-mesh for the optics, 115 bands): 1.7 min on 16 vCPUs (Intel Xeon).", "r²SCAN single point with independent-particle optics (9 atoms, 60 k-points, 115 bands, k·p interpolation between the k-points): 3.5 min on 4 vCPUs (Intel Xeon).", "Together these used 4.8 vCPU-hours."]}}